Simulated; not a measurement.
{"series": "The residual resistivity of Mo (bcc) with F on sites of Mo", "what_changes": "their number", "about": "These values are gathered from the members' own records, and the series may have further members that aren't given here. A pair of members is compared in the methods that have both. The methods disagree on it if two put it in opposite orders, each by more than any stated margin, and it's otherwise too close to tell if one is within that margin. Signs are counted likewise. A percentage is null where the mean size is within the margin. Agreement between methods doesn't show that they're right.", "quantities": [{"quantity": "the residual resistivity, in µΩ·cm", "methods_and_checks": ["The Kubo–Greenwood formula on plane-wave DFT in VASP, with our own extrapolation from an added scattering rate η to none, in three random supercells of about 200 sites, with their atoms at rest after relaxations by a learned potential and then PBEsol. The cells' scatter leaves a value unsure by several per cent or more, in all the methods alike, so close members' order is unsure. We didn't calculate whether a crystal would hold so much disorder. We compared about 680 of our results with about 3 defects for each 100 sites, in PBEsol, with the dilute limit by another method and program, which they needn't match exactly. In hosts with ample carriers, about 530 defects with no spin gave a median of 0.99 times that limit, with four fifths between 0.78 and 1.22 times, and all between 0.3 and 2.5. Another 70 weak scatterers, whose limit is under 5 µΩ·cm, gave 0.8 to 2.3 times, and 34 that were run with spin 0.2 to 1.9. In semimetals and other hosts with few carriers, 46 gave 0.1 to 3.3 times. That leaves out the cases that we call unresolved and ten whose guests lay in another place, and no larger amount was compared. The functionals share these errors, so their spread is no bound on them. This method narrowly passed its lab check on crystals. r²SCAN (or PBEsol, for three with moments) was off by a factor of 1.32 on average, where our limit for passing is 1.35, against the measured residual resistivities of 21 crystals with 2 to 26% of vacancies or solutes. It gave 0.6 to 1.3 times the measured value, but 3.5 times for one nitride whose perfect crystal is unstable. It put in the right order all ten pairs that differ only in amount, and whose measured values differ by over 20%. None had interstitials or exchanged atoms, and none was of NiAl, TiN, Ru, Mo, Rh or Ir."], "members": [{"member": "3.0 for each 100 of all its sites", "note": "In the relaxation up to 6 of a cell's atoms on sites moved by over 0.6 Å, so many of its defects may have changed their form, and the name says only how they began.", "r²SCAN": 29.2, "PBEsol": 28.4, "LDA": 27.9}, {"member": "6.0 for each 100 of all its sites", "note": "In the relaxation up to 12 of a cell's atoms on sites moved by over 0.6 Å, so many of its defects may have changed their form, and the name says only how they began.", "r²SCAN": 51.0, "PBEsol": 49.1, "LDA": 48.3}, {"member": "12.0 for each 100 of all its sites", "note": "In the relaxation up to 12% of a cell's atoms on sites moved by over 0.6 Å, so the lattice has partly rebuilt itself, and the name says only how it began.", "r²SCAN": 90.1, "PBEsol": 85.9, "LDA": 84.4}], "agreement": {"margin": 2.0, "all methods": {"on_each_member's_sign": {"agree": 3, "disagree": 0}, "on_each_pair's_order": {"agree": 3, "disagree": 0}}, "PBEsol against r²SCAN": {"on_each_member's_sign": {"agree": 3, "disagree": 0}, "on_each_pair's_order": {"agree": 3, "disagree": 0}, "mean_difference": -2.3, "mean_absolute_difference_as_percent_of_the_mean_size": 4.1, "mean_absolute_difference_in_changes_between_members_as_percent_of_their_mean_size": 5.6}, "LDA against r²SCAN": {"on_each_member's_sign": {"agree": 3, "disagree": 0}, "on_each_pair's_order": {"agree": 3, "disagree": 0}, "mean_difference": -3.23, "mean_absolute_difference_as_percent_of_the_mean_size": 5.7, "mean_absolute_difference_in_changes_between_members_as_percent_of_their_mean_size": 7.2}}}]}